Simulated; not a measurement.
{"formula": "Rb2GaTiBr6", "space_group": "P2_1/c", "property": "orbital make-up of the electronic states", "method": {"name": "r²SCAN+U+rVV10 (U = 1.4 eV on Ti), with Löwdin's projections of the states", "program": "our DFT code", "known_error": "In our tests on eleven compounds of Cr to Ni, VASP's U, which acts on other orbitals than our DFT code's, gave the d states 1 to 9 points more of the valence edge, in one made the lowest empty state another band's, and moved the d states' centre up by up to 0.4 eV and the anion's p down by up to 0.6 in the five where those were compared, while another choice of orbitals often changes a share by 10 to 60% of itself."}, "notes": ["Our DFT code projects the states on free atoms' orbitals, made orthogonal by Löwdin's method, and our own script averages over energy, so counts and shares are approximate.", "A shell's centre is the mean energy of the middle 80% of its filled states, over all its element's atoms, and its marks are the means around their 10% and 90% points. Its count includes its share of the bonds, so a formally empty shell has one too.", "Energies are from the valence-band top, and states are counted down to −17 eV. A shell may have gaps between its marks, so its centre is a mean and needn't be a level. Weight in a distant band can pull a mark far out, and the centre too.", "The U lowers the filled states of the shell that it acts on and raises the empty ones, so these figures depend on its size.", "The shares of the highest filled and the lowest empty state are means over any states that are degenerate with them. Those within 0.3 eV can differ, since a flatter band nearby can outweigh that state.", "The rest of the states lies in shells that aren't named, such as most elements' outer s, or in no orbital, as between the atoms. Most metals' empty p shells aren't projected on, so their neighbours' counts and shares take in part of that weight.", "These states are calculated without spin–orbit coupling, which would split Br 4p and Rb 4p.", "The remaining notes are on the crystal's structure and ground state.", "In our tests on five chlorides and bromides, the gap in r²SCAN with a U was up to 1.5 eV too narrow.", "r²SCAN+U+rVV10 can choose the wrong magnetic order, or give one to a crystal that really has none.", "A U can give moments to a compound with one d electron that really has none, as it does the metal SrVO₃, and VO₂, whose ions really pair."], "caution": "The crystal's structure or ground state is in some doubt; see the notes after the results.", "values": {"filled_shells": {"Rb 4p": {"electrons_per_atom": 6.0, "centre_eV": -10.11, "lower_mark_eV": -10.2, "upper_mark_eV": -10.1}, "Ga 4s": {"electrons_per_atom": 1.9, "centre_eV": -3.01, "lower_mark_eV": -5.4, "upper_mark_eV": -0.2}, "Ga 4p": {"electrons_per_atom": 1.0, "centre_eV": null, "lower_mark_eV": null, "upper_mark_eV": -1.9}, "Ti 3d": {"electrons_per_atom": 2.5, "centre_eV": -1.98, "lower_mark_eV": null, "upper_mark_eV": 0.0}, "Br 4p": {"electrons_per_atom": 5.5, "centre_eV": -2.32, "lower_mark_eV": -3.7, "upper_mark_eV": -1.3}}, "shares_within_0.3_eV_of_the_valence_band_top_percent": {"Br 4p": 39, "Ti 3d": 38, "Ga 4s": 20, "the rest": 3}, "shares_within_0.3_eV_of_the_conduction_band_bottom_percent": {"Ti 3d": 86, "Br 4p": 10, "Ga 4p": 2, "the rest": 2}, "shares_of_the_highest_filled_state_percent": {"Ti 3d": 63, "Br 4p": 30, "Ga 4s": 6, "the rest": 2}, "shares_of_the_lowest_empty_state_percent": {"Ti 3d": 84, "Br 4p": 8, "Ga 4p": 5, "the rest": 3}}, "structure": {"cell": {"a": 7.589, "b": 7.818, "c": 13.422, "beta": 125.39}, "sites": [["Rb", "4e", 0.2712, 0.0674, 0.7494], ["Ga", "2a", 0, 0, 0], ["Ti", "2d", 0.5, 0, 0.5], ["Br", "4e", 0.1953, -0.0002, 0.2672], ["Br", "4e", 0.2534, 0.684, 0.0368], ["Br", "4e", 0.3517, 0.221, 0.0314]], "relaxed_in": "r²SCAN+U+rVV10 (U = 1.4 eV on Ti)", "starting_structure": "a calculated one from the Alexandria database"}, "ground_state": {"method": "r²SCAN+U+rVV10", "program": "our DFT code", "energy_above_hull_meV_per_atom": 56, "magnetic_order": "antiferromagnetic"}, "notes_on_the_results": {"notes": ["Part of Ga 4p lies far down, among the s bands, which pull its lower mark down to −14.6 eV, and can pull its centre too, which comes out at −5.29 eV, so neither is given as a value.", "Part of Ti 3d lies far down, among the s bands, which pull its lower mark down to −5.4 eV, so that isn't given as a value.", "The highest energy at which Rb 4p holds most of the states is −10.03 eV, and the next band begins 4.35 eV above that.", "The remaining notes are on the crystal's structure and ground state.", "The spins lie 7.6 Å or more apart and hardly couple, so they would be paramagnetic at all but the lowest temperatures.", "The electrons with a U may settle in several states, and this is the lowest that a search found in this cell."]}, "run_times": {"this_property": ["Our DFT code, r²SCAN+U+rVV10 single point with density of states (40 atoms, 36 k-points, 175-point k-mesh for the density of states, spin-polarised): 5.1 min on 16 vCPUs (Intel Xeon)."]}}